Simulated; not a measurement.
{"material": "amorphous Si₆₂B₂₆Ge₁₂ oxide", "family": "silicate glasses and oxynitrides", "design": {"base": "Si", "second": "Ge", "second_percent": 12, "third": "B", "third_percent": 26, "fourth": null, "fourth_percent": 0, "nitrogen": 0}, "nominal_atomic_percent": {"B": 9.06, "Ge": 4.18, "O": 65.16, "Si": 21.6}, "method": "One cell of this glass, which learned potentials quenched from the melt and DFT then relaxed. One cell's values scatter about the glass's. Springs kept the hot anions from pairing. So fast a quench leaves more disorder than a real glass has, and the composition may really crystallise or unmix. VASP then calculated the cells in r²SCAN+rVV10 at one k-point, without spin. A cell counts as relaxed if no force is over 0.15 eV/Å. A learned potential proposes how the ions follow a strain or a field, and directions in which it slides are pinned. That can leave one cell's modulus a fifth too high. The moduli are Voigt's averages, an upper bound. Neighbours are counted within 1.32 times the cation's usual distance to its three nearest anions, and their means are over the cations. The mean bond length averages each kind of bond's median. The formation energy is from the elements' crystals and molecules, whose runs had their own cutoff and k-meshes, with no correction. The electrons' responses are plain r²SCAN's. The spectrum is of independent electrons on a finer mesh, with the empty bands raised by HSE06's shift. Tauc's line is fitted where α is 30,000 to 100,000 per cm, and no gap is given where it ends well below the cells' lowest transitions. The index is at 633 nm, from ε∞ in a finite field, with that spectrum's dispersion.", "check_against_measurements": {"summary": "Against measurements on dense films and bulk glasses of oxides and oxynitrides, this method's mean error, and its root-mean-square error in a change, were: density 1% low and 5% (45 cases); Young's modulus 18% low and 21% (29 cases); index 1% high and 3% (34 cases); dielectric constant κ 3% low and 37% (76 cases); Tauc gap 13% low and 23% (31 cases, and 1 with no value). Over amorphous materials of all sorts, they were 1% high and 2% for 50 bond lengths, and 1% high and 13% for 53 coordination numbers. No formation energy or thermal conductivity was compared.", "properties": {"density": {"bar": "met", "least_change_taken_as_resolved": "12%"}, "Young's modulus": {"bar": "missed, with an error in a change of 21% (23% among films), against a bar of 11% and 64% for predicting no change", "least_change_taken_as_resolved": "26%"}, "refractive index": {"bar": "missed, with an error in a change of 4.1% among films, against a bar of 3.5% and 19% for predicting no change", "least_change_taken_as_resolved": "7%"}, "dielectric constant κ": {"bar": "missed, with an error in a change of 37% (45% among films), against a bar of 15% and 90% for predicting no change", "least_change_taken_as_resolved": "45%"}, "Tauc gap": {"bar": "missed, with an error in a change of 23%, against a bar of 9% and 39% for predicting no change", "least_change_taken_as_resolved": "26%"}, "mean bond length": {"bar": "missed, with an error in a change of 2.7% among films, against a bar of 2% and 22% for predicting no change", "least_change_taken_as_resolved": "4%"}, "mean coordination number": {"bar": "missed, with an error in a change of 13% (15% among films), against a bar of 10% and 69% for predicting no change", "least_change_taken_as_resolved": "17%"}}}, "atoms_in_the_cell": {"B": 10, "Ge": 4, "O": 67, "Si": 22}, "density_g_per_cm3": 2.298, "youngs_modulus_gpa": 45.261, "mean_coordination": 3.722, "mean_bond_length_angstrom": 1.577, "formation_energy_ev_per_atom": -2.703, "bulk_modulus_gpa": 21.203, "shear_modulus_gpa": 19.778, "failures": [], "structure_from_the_learned_potential": {"cubic_cell_side_angstrom": 11.472, "positions_angstrom": {"B": [[8.346, 8.099, 2.623], [1.821, 3.713, 1.256], [6.155, 5.653, 0.13], [7.136, 4.693, 4.556], [4.673, 10.432, 0.424], [3.557, 1.122, 7.877], [4.164, 4.592, 10.43], [0.942, 5.365, 8.132], [1.684, 7.22, 3.399], [9.291, 8.865, 4.987]], "Ge": [[0.004, 5.451, 4.6], [0.813, 8.823, 10.415], [2.006, 2.434, 10.488], [6.264, 0.79, 1.609]], "O": [[11.469, 3.834, 5.135], [1.494, 8.606, 6.668], [8.236, 8.969, 5.838], [8.799, 5.679, 7.73], [3.518, 0.799, 3.562], [6.057, 4.785, 3.657], [4.087, 5.368, 9.306], [4.622, 0.313, 8.127], [6.16, 7.003, 0.323], [9.181, 4.171, 9.905], [4.839, 0.3, 0.738], [3.71, 7.396, 7.691], [2.547, 3.147, 5.498], [2.348, 0.517, 7.784], [11.273, 0.231, 8.454], [1.04, 3.028, 0.338], [9.145, 1.894, 7.974], [1.06, 1.676, 3.932], [1.235, 8.257, 4.146], [4.219, 4.907, 6.733], [6.161, 6.196, 7.844], [10.082, 5.498, 3.576], [7.316, 8.796, 2.067], [6.367, 2.518, 1.977], [1.267, 6.656, 8.384], [3.711, 2.493, 7.731], [6.509, 10.07, 7.427], [7.113, 3.711, 7.667], [2.449, 0.765, 10.689], [6.812, 1.216, 7.044], [5.41, 2.277, 4.431], [1.786, 0.403, 1.729], [7.347, 5.502, 5.609], [3.375, 10.043, 0.345], [7.138, 1.834, 9.638], [9.697, 4.688, 1.065], [10.616, 8.977, 9.891], [1.374, 7.299, 11.106], [8.677, 6.943, 1.963], [1.501, 5.899, 3.788], [2.501, 2.988, 2.213], [1.817, 4.492, 7.567], [1.913, 5.068, 1.114], [11.345, 6.661, 5.85], [6.077, 0.049, 3.186], [7.754, 3.469, 4.302], [9.028, 10.796, 7.593], [11.184, 4.934, 8.499], [10.57, 9.117, 5.454], [8.632, 2.52, 0.229], [2.013, 9.007, 9.15], [9.618, 6.661, 9.994], [9.244, 0.359, 10.087], [0.469, 1.783, 6.509], [4.979, 4.961, 11.452], [8.146, 8.63, 11.043], [5.049, 11.375, 5.588], [8.397, 8.459, 8.474], [7.3, 4.92, 0.092], [7.51, 0.3, 0.511], [5.7, 9.568, 0.207], [3.432, 3.441, 10.55], [11.279, 6.685, 1.561], [1.05, 2.451, 9.046], [0.858, 10.191, 0.009], [2.205, 7.452, 2.16], [9.104, 8.52, 3.681]], "Si": [[8.047, 9.552, 7.344], [0.416, 8.186, 5.55], [1.026, 2.605, 5.249], [9.185, 8.217, 9.873], [0.922, 1.255, 7.953], [8.676, 4.103, 11.44], [2.238, 1.476, 2.834], [1.351, 6.584, 1.071], [2.136, 11.112, 0.352], [7.341, 5.255, 7.213], [6.837, 8.465, 0.525], [7.544, 2.215, 8.083], [3.093, 3.759, 6.894], [9.939, 5.942, 2.034], [9.733, 5.386, 9.008], [4.549, 6.01, 7.9], [5.773, 11.456, 7.046], [4.99, 0.728, 4.211], [9.685, 0.448, 8.523], [2.183, 7.919, 7.965], [6.346, 3.162, 3.46], [8.127, 1.263, 10.828]]}}, "structure_relaxed_by_dft": {"cubic_cell_side_angstrom": 11.47, "positions_angstrom": {"B": [[8.358, 8.11, 2.623], [1.823, 3.722, 1.241], [6.162, 5.648, 0.132], [7.138, 4.706, 4.551], [4.663, 10.426, 0.409], [3.56, 1.132, 7.891], [4.158, 4.578, 10.424], [0.948, 5.375, 8.132], [1.687, 7.213, 3.392], [9.29, 8.869, 4.995]], "Ge": [[0.009, 5.452, 4.607], [0.806, 8.83, 10.402], [1.988, 2.441, 10.48], [6.244, 0.791, 1.604]], "O": [[11.465, 3.834, 5.146], [1.511, 8.606, 6.658], [8.228, 8.969, 5.844], [8.805, 5.674, 7.737], [3.524, 0.826, 3.562], [6.052, 4.794, 3.647], [4.069, 5.336, 9.287], [4.632, 0.33, 8.145], [6.172, 6.998, 0.335], [9.189, 4.159, 9.914], [4.818, 0.301, 0.73], [3.721, 7.398, 7.709], [2.544, 3.143, 5.494], [2.351, 0.519, 7.798], [11.276, 0.215, 8.462], [1.024, 3.041, 0.328], [9.156, 1.886, 7.98], [1.055, 1.681, 3.918], [1.213, 8.245, 4.136], [4.222, 4.914, 6.718], [6.166, 6.185, 7.865], [10.085, 5.508, 3.579], [7.323, 8.803, 2.063], [6.342, 2.523, 1.967], [1.274, 6.668, 8.384], [3.698, 2.507, 7.74], [6.503, 10.072, 7.447], [7.117, 3.709, 7.677], [2.433, 0.77, 10.674], [6.819, 1.214, 7.046], [5.436, 2.28, 4.443], [1.798, 0.404, 1.721], [7.342, 5.495, 5.619], [3.362, 10.038, 0.315], [7.144, 1.829, 9.641], [9.699, 4.68, 1.077], [10.608, 8.973, 9.869], [1.371, 7.309, 11.091], [8.692, 6.954, 1.956], [1.504, 5.886, 3.784], [2.497, 2.991, 2.199], [1.815, 4.503, 7.551], [1.924, 5.075, 1.086], [11.349, 6.664, 5.861], [6.069, 0.048, 3.183], [7.773, 3.487, 4.269], [9.024, 10.782, 7.606], [11.191, 4.945, 8.514], [10.566, 9.117, 5.475], [8.635, 2.506, 0.243], [2.011, 9.024, 9.144], [9.609, 6.653, 10.006], [9.249, 0.351, 10.096], [0.472, 1.761, 6.499], [4.981, 4.966, 11.432], [8.139, 8.635, 11.032], [5.043, 11.384, 5.601], [8.386, 8.44, 8.468], [7.304, 4.906, 0.096], [7.49, 0.288, 0.508], [5.695, 9.565, 0.204], [3.429, 3.424, 10.564], [11.288, 6.679, 1.554], [1.032, 2.454, 9.036], [0.84, 10.195, 0.004], [2.212, 7.451, 2.152], [9.101, 8.515, 3.694]], "Si": [[8.036, 9.544, 7.349], [0.418, 8.193, 5.553], [1.02, 2.598, 5.245], [9.176, 8.208, 9.867], [0.917, 1.246, 7.95], [8.68, 4.091, 11.449], [2.24, 1.483, 2.827], [1.362, 6.59, 1.059], [2.127, 11.113, 0.339], [7.345, 5.252, 7.221], [6.836, 8.468, 0.525], [7.552, 2.211, 8.085], [3.092, 3.766, 6.886], [9.946, 5.944, 2.032], [9.735, 5.378, 9.018], [4.551, 6.004, 7.9], [5.77, 11.459, 7.056], [4.992, 0.734, 4.219], [9.689, 0.435, 8.53], [2.194, 7.93, 7.964], [6.349, 3.171, 3.452], [8.127, 1.253, 10.836]]}}, "run_times": ["melt and quench on the learned potential PET-MAD-S 1.6 (with VASP's single points, to correct its pressure), 6 runs (98 to 103 atoms): 5,301 to 8,058 s each on 4 vCPUs (AMD EPYC).", "r²SCAN+rVV10 relaxation in VASP, 6 runs (98 to 103 atoms): 464 to 1,131 s each on 16 vCPUs (AMD EPYC, Intel Xeon).", "r²SCAN response to a field in VASP, 4 runs (98 to 103 atoms): 1,162 to 1,714 s each on 16 vCPUs (AMD EPYC, Intel Xeon).", "r²SCAN+rVV10 force constants in VASP, 4 runs (98 to 103 atoms): 1,016 to 1,979 s each on 16 vCPUs (AMD EPYC, Intel Xeon).", "r²SCAN+rVV10 elastic constants in VASP, 6 runs (98 to 103 atoms): 1,697 to 2,116 s each on 16 vCPUs (AMD EPYC).", "HSE06 levels in VASP, 4 runs (98 to 103 atoms): 169 to 249 s each on 16 vCPUs (AMD EPYC).", "r²SCAN optical spectrum in VASP, 4 runs (98 to 103 atoms): 514 to 1,109 s each on 16 vCPUs (AMD EPYC).", "r²SCAN response to a field in VASP (again, by damped steps, as the Born charges had missed their sum rule) (100 atoms): 3,367 s on 16 vCPUs (AMD EPYC)."]}